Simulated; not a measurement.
{"formula": "Ba(PF6)F", "space_group": "P-1", "property": "point defect", "of": {"defect": "Sc on Ba's site"}, "method": {"name": "r²SCAN supercell at one k-point, searched from several starting structures in PBEsol, corrected for its size, and set against HSE06's band edges", "program": "VASP 6.6.1, with our DFT code for the band edges and the permittivity, and pydefect 0.10.1 for the correction"}, "notes": ["Charges from +1 to −3 were calculated, in a supercell of 90 atoms whose images lie 10.7 Å apart. There, at one mean-value k-point, away from Γ, VASP relaxed 23 defect structures with PBEsol, and then, with r²SCAN, the best at each charge that the defect held. A relaxation stops, often at its first step in the second functional, once it is predicted to gain under 4 meV more in the first or 8 meV in the second, and that gain is counted. One that runs out of steps may have up to 50 meV left. The size correction (after Kumagai and Oba) uses a static permittivity of 6.5 to 7.9 by axis.", "Only the nearest neighbours are listed, so longer bonds may be left out.", "The remaining notes are on the crystal's structure and ground state.", "The gap of a halide in r²SCAN is typically 25 to 35% too narrow, by our tests."], "caution": "Some of these results are doubtful; see the notes after them.", "structure": {"cell": {"a": 4.705, "b": 7.306, "c": 7.516, "alpha": 106.23, "beta": 102.12, "gamma": 90.3}, "sites": [["Ba", "2i", 0.1691, 0.3317, 0.2772], ["P", "2i", 0.3576, 0.1907, 0.7951], ["F", "2i", 0.1096, 0.0691, 0.8459], ["F", "2i", 0.1492, 0.1808, 0.5941], ["F", "2i", 0.2149, 0.386, 0.8942], ["F", "2i", 0.2837, 0.5905, 0.5946], ["F", "2i", 0.3951, 0.6865, 0.2478], ["F", "2i", 0.4367, 0.7954, 0.9973], ["F", "2i", 0.5048, 0.0045, 0.2964]], "relaxed_in": "r²SCAN", "starting_structure": "a guess, made by putting other elements into another crystal's structure, and relaxing or resizing it with learned potentials"}, "values": {"stable_charges": null, "transition_levels": null, "formation_energy_with_fermi_level_at_valence_band_top_eV": null, "formation_energy_with_fermi_level_in_mid_gap_eV": null}, "ground_state": {"method": "r²SCAN", "program": "our DFT code", "energy_above_hull_meV_per_atom": 0, "magnetic_order": "none"}, "notes_on_the_results": {"notes": ["The band edges are HSE06's, by our DFT code, 8.7 eV apart. Aligned by the mean electrostatic potential, HSE06's valence-band top lies 1.01 eV below r²SCAN's, and its conduction-band bottom 0.45 eV above r²SCAN's, whose gap is 7.22 eV with the supercell's settings. Unless it is said below, a deep level stays put while those edges move, so its depth changes by that edge's shift.", "The defect's levels aren't settled, since at a charge of −3 the whole cell rearranged. Started from the same rearrangement, the perfect supercell gains nothing that matters in PBEsol, so the rearrangement is the defect's own, and reaches too far for this cell.", "The study goes on without counting those runs of the defect, so none of the numbers below is settled. As the Fermi level rises through the gap, the defect's charge goes from +1 to −1, then −3. (+1/−1) lies 5.11 eV above the valence-band top and 3.57 eV below the conduction-band bottom. It takes more than one electron at once (negative U), and there the charge 0 lies 0.62 eV higher. (−1/−3) lies 6.38 eV above the valence-band top and 2.30 eV below the conduction-band bottom. It takes more than one electron at once (negative U), and there the charge −2 lies 0.88 eV higher. A missing state could only deepen the donor level.", "At a charge of +1, it has 5 F at 1.93 to 2.27 Å, where Ba had 9 F at 2.52 to 3.06 Å (of which 4 F are now 3.48 to 4.06 Å away), and lies 1.0 Å off the site, and 3 F atoms have moved 0.6 to 0.8 Å towards the defect's site. At a charge of −1, it has 6 F at 1.84 to 2.55 Å, where Ba had 9 F at 2.52 to 3.06 Å (of which 4 F are now 3.29 to 4.29 Å away), and lies 1.1 Å off the site, and 2 F atoms have moved 2.8 to 2.9 Å off their sites. At a charge of −3, it has 5 F at 1.84 to 2.11 Å, where Ba had 9 F at 2.52 to 3.06 Å (of which 4 F are now 3.21 to 4.29 Å away), and lies 1.0 Å off the site, and one F atom has moved 3.4 Å towards the defect's site.", "Formation energy, not settled: 1.29 eV with the Fermi level in mid-gap (−3.05 eV at the valence-band top and −6.12 eV at the conduction-band bottom), under the conditions of growth that favour the defect most, with chemical potentials, counted from the elements at 0 K, of −6.86 eV for Sc and −6.39 eV for Ba, in equilibrium with elemental P, solid Ba(PF₆)₂ (structure by analogy) and solid ScF₃ from the Materials Project. Where the energy is below zero, the defect would form until it had moved the Fermi level.", "At a charge of −3 at least one starting structure didn't settle, or rearranged the whole cell, and is left out. Where Sc has a partly filled d or f shell, its levels are less sure, since r²SCAN misplaces such a shell."], "on_the_method": {"known_error": "Twenty donors' levels were 0.15 eV from measured ones on average, but the seven deeper than 0.1 eV were 0.4 off and the worst 1.4; formation energies were 0.5 eV off for Schottky and Frenkel pairs, nearly all in halides, and a like calculation of neutral oxygen vacancies was 0.8 eV off."}}, "run_times": {"this_property": ["Our DFT code, r²SCAN single point (18 atoms, 45 k-points): 16 s on 4 vCPUs (Intel Xeon).", "Our DFT code, HSE06 single point (18 atoms, 24 k-points): 69 s on 16 vCPUs (Intel Xeon).", "Our DFT code, r²SCAN single point with band energies (18 atoms, 96 k-points, bands at 4 k-points): 17 s on 16 vCPUs (Intel Xeon).", "Our DFT code, r²SCAN DFPT Γ-point phonons, permittivity and Born charges with their ground state (18 atoms, 45 k-points, further k-points of its own for the field's response): 32 s on 16 vCPUs (AMD EPYC).", "pydefect, finite-size charge corrections, 24 runs: 2 to 4 s each on 4 vCPUs, summing to 63 s.", "Its runs, timed or not, include those on the perfect crystal, and any on an element, but not those behind its hull of competing phases."]}}